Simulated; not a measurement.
{"property": "adsorption energy", "adsorbate": "O2", "adsorbate_name": "oxygen", "adsorbate_formula": "O2", "surface": "bare β-Ga₂O₃(010)", "series": ["Adsorption of light diatomic gases on bare β-Ga₂O₃(010), changing the molecule", "Adsorption of oxidants on bare β-Ga₂O₃(010), changing the oxidant", "Adsorption of O2 on bare oxides, changing the oxide", "Adsorption of O2 on β-Ga₂O₃(010), changing how the surface is ended"], "definition": "The energy of the slab with one adsorbate, less those of the relaxed clean slab and the free adsorbate, so that a negative one means binding. It has no zero-point, thermal or spin–orbit term.", "method": "Plane-wave PAW DFT, with a dipole correction and Gaussian smearing of 0.01 eV, extrapolated to none. r²SCAN+rVV10 relaxed the slabs at a cutoff of 570 eV with the Γ point. rev-vdW-DF2, RPBE-D3 and HSE06-D3 are self-consistent single points on those structures, at 510 eV. D3 is the dftd3 library's, with zero damping for RPBE and Becke–Johnson damping for HSE06. The free adsorbate is in a box, at Γ. The DFT code's cutoffs are the middle of a smooth edge, and its single points have its search for lower electronic states. Its runs with the adsorbate are spin-polarised, with a free moment. This state may have a partly filled band, so it and the clean slab also had single points with a Γ-centred 3×3 mesh. Those raise its energy in r²SCAN+rVV10 by 0.08 eV (16% of the first value), and give the values here. The structures were relaxed on the first mesh, from which the levels, moments and other properties come too. The lowest few structures were ranked again on the denser mesh, which gives the other relaxed structures' energies.", "slab": "The slab was cut from the bulk crystal, with 6 planes, of which the lowest 2 are held. Its back is bare and relaxed. Its cell has 48 Ga and 72 O, and one adsorbate on one side, which is 0.73 per nm².", "search": "The learned potential PET-MAD with D3 proposed poses from 80 starts and 24 further moves. DFT took a few steps in 21 trials, starting with 0 or 2 unpaired electrons, and went on to relax 3. The search was for the whole molecule, and didn't look for its reactions, whose products may lie much lower. Starts were put in contact, so a barrier may lie between the gas and a structure here.", "known_errors": "Against 25 measured energies of small molecules on bare MgO, TiO₂ and ZnO, r²SCAN+rVV10 passed our check. It missed them by 0.12 eV on average (20% of their mean), always binding too strongly, and changes between like cases by 0.08 eV (23%). The other methods' errors in the energies were 9% in rev-vdW-DF2, 17% in RPBE-D3, 24% in HSE06-D3 and 19% in ωB97M-V. None of those adsorbates was a radical or a reactive fragment, so this case counts as unchecked. In 76 adsorptions of molecules on silicon and, less often, its oxide and nitride, mostly weak ones, the mean differences from our values corrected to CCSD(T) were 8% (0.05 eV) for r²SCAN+rVV10, 10% for rev-vdW-DF2, 12% for ωB97M-V, 15% for RPBE-D3 and 17% for HSE06-D3. In 70 random cases, two searches that were at least as thorough as this one differed by over 0.05 eV in five (by up to 1.2 eV, or about 50%), and in a sixth only one of them found a minimum with the molecule whole. So a lower structure is missed in a few per cent or more. In 25 cases, 1.3 to 2 times the area moved the energy by 0.02 eV on average (1%), and 0.19 at most. In 27 cases on nine crystalline faces, a slab half as thick again moved it by 0.01 eV on average (1%) and 0.08 at most, but on rutile TiO₂(110) the thickness moved it by up to 0.3 eV (12%).", "notes": ["The energies here count from a higher, metastable form."], "doubts": ["Some of these results are doubtful; see the notes after them."], "adsorption_energy_eV": {"r²SCAN+rVV10": -0.42, "rev-vdW-DF2": -0.45, "RPBE-D3": -0.19, "HSE06-D3": null}, "why_null": {"HSE06-D3": "It was run only on the first mesh, which is too coarse for this state."}, "agreement": "The 3 functionals agree on the sign. They span 0.26 eV, or 62% of r²SCAN+rVV10's value.", "energy_from_the_free_adsorbate_on_the_first_mesh_which_is_too_coarse_eV": {"r²SCAN+rVV10": -0.5, "rev-vdW-DF2": -0.53, "RPBE-D3": -0.27, "HSE06-D3": 0.19}, "in_r²SCAN+rVV10": {"geometry": {"about": "A bond here is a distance within 0.4 Å of the sum of two covalent radii, or 0.3 Å with H.", "binding": "2 of its O are each bonded to 1 Ga of the surface.", "bonds_to_the_surface": {"adsorbate O to surface Ga (which had bonds to 3 O)": {"ang": [1.97, 1.97], "bond_index_ICOBI": [0.48, 0.48]}}, "height_of_its_lowest_O_over_the_outermost_O_ang": 1.54, "its_most_changed_bonds_free_and_adsorbed_ang": {"O–O": [[1.205, 1.318]]}, "largest_move_in_the_slab_but_for_H_ang": {"Ga": 0.46}, "shortest_distance_to_its_periodic_images_ang": 10.34}, "parts_of_the_energy_on_the_first_mesh_eV": {"straining_the_slab": 1.33, "straining_the_adsorbate": 0.39, "joining_the_two_in_those_shapes": -2.22}, "rVV10's_term_within_the_whole_eV": -0.12, "bader_charges_e": {"net_on_the_adsorbate's_atoms": -0.67, "at_its_closest_bonds_before_and_after": {"adsorbate O": [0.0, -0.33], "surface Ga (which had bonds to 3 O)": [1.85, 1.93]}}, "dipole_of_the_free_adsorbate_debye": 0.0, "shift_of_the_vacuum_level_on_adsorption_eV": 0.34, "moments_muB": {"free_adsorbate": 2.0, "clean_slab": 0.0, "slab_with_the_adsorbate": 1.54, "of_which_on_the_adsorbate_by_hirshfeld": 0.96, "largest_on_an_atom_of_the_slab": {"O": 0.2}}, "vibrations": {"about": "Harmonic and unscaled. The slab is fixed but for atoms bonded to the adsorbate (unless 6.5 or more times as heavy as their partner), so some modes are partly the slab's. The zero-point change is with all of it fixed. The adsorbed list has only modes with over 12% of their kinetic energy on the adsorbate. Modes against the surface are rough, and those under 100 cm⁻¹ aren't listed.", "free_per_cm": [1627], "adsorbed_per_cm": [1207, 480, 425, 239, 221, 181, 173, 126], "change_of_zero_point_energy_on_adsorption_eV": 0.06}, "other_relaxed_structures": [{"binding": "Its O is near enough to the surface's Ga for a long or partial bond.", "closest_bonds": ["adsorbate O to surface Ga (which had bonds to 3 O), 2.35 Å"], "energy_from_the_same_zero_eV": -0.31}], "structure": {"about": "In Å, from the slab's nearest atom, with z along the outward normal.", "cell_ang": [[11.595, 0.0, 0.0], [-2.913, 11.854, 0.0], [0.0, 0.0, 25.0]], "adsorbate": ["O 1.97 1.32 1.58", "O 0.71 0.93 1.58"], "nearest_atoms_of_the_slab": ["Ga 0.00 0.00 0.00", "Ga 2.67 2.26 0.00", "O 1.24 3.42 -0.07", "O 1.43 -1.16 -0.07", "O 0.00 1.12 -1.49", "O 2.67 1.14 -1.49", "O -1.59 -0.75 0.12", "O 4.27 3.00 0.12", "O -1.43 3.14 0.05", "O 4.11 -0.88 0.05", "Ga -0.25 3.02 -1.39", "Ga 2.92 -0.77 -1.39"]}}, "orbital_levels_from_the_vacuum_eV": {"about": "A thin slab's edges differ from a thick crystal's, and may be those of either face. An empty level within 1.2 eV of the vacuum is left out.", "r²SCAN+rVV10": {"clean_slab_over_the_whole_zone": {"highest_filled": -6.41, "lowest_empty": -4.49}, "free_adsorbate": {"highest_filled": -7.38, "lowest_empty": -3.94}, "with_the_adsorbate_on_the_mesh": {"highest_filled": -6.87, "lowest_empty": -6.85, "shares_of_those_on_the_adsorbate": [0.0, 0.0]}}, "HSE06": {"clean_slab_over_the_whole_zone": {"highest_filled": -7.19, "lowest_empty": -4.08}, "free_adsorbate": {"highest_filled": -8.58, "lowest_empty": -3.29}, "with_the_adsorbate_on_the_mesh": {"highest_filled": -6.96, "lowest_empty": -6.89, "shares_of_those_on_the_adsorbate": [0.0, 0.0]}}}, "notes_on_the_results": {"doubts": ["In rev-vdW-DF2 and RPBE, the slab with the adsorbate ended with another spin than that in which it was relaxed.", "In r²SCAN+rVV10, the DFT code gave the warning unconfirmed_state for the slab with the adsorbate.", "In HSE06, the DFT code gave the warnings gap_may_close and unconfirmed_state for the slab with the adsorbate.", "With the adsorbate the slab has little or no gap in r²SCAN+rVV10, so the energy may depend more than usual on the cell, the mesh and the functional."]}, "runs_below": "They are those on the slab with its adsorbate, and any that ran out of memory. The references' had like inputs, and are left out with their warnings. The first steps were stopped after six on purpose, which the DFT code can call a failure.", "run_times": ["search for poses with the learned potential PET-MAD-S 1.6.0 and D3 (122 atoms): 785 s on 16 vCPUs (AMD EPYC).", "r²SCAN+rVV10 first steps from several poses in the DFT code, 5 runs (122 atoms): 552 to 749 s each on 8 vCPUs (AMD EPYC, Intel Xeon).", "r²SCAN+rVV10 relaxation, 2 runs (122 atoms): 185 to 410 s each on 8 vCPUs (AMD EPYC, Intel Xeon).", "r²SCAN+rVV10 forces at displaced structures, for vibrations, in the DFT code (122 atoms): 1,549 s on 8 vCPUs (AMD EPYC).", "r²SCAN+rVV10 single point, 2 runs (122 atoms): 412 to 749 s each on 8 vCPUs (AMD EPYC).", "rev-vdW-DF2 and RPBE single points (122 atoms): 584 s on 8 vCPUs (AMD EPYC).", "HSE06 single point (122 atoms): 42 s on one H200.", "r²SCAN+rVV10 single point, 2 runs (122 atoms): 441 to 650 s each on 32 vCPUs (AMD EPYC).", "rev-vdW-DF2 single point (122 atoms): 368 s on 32 vCPUs (AMD EPYC).", "RPBE single point (122 atoms): 477 s on 32 vCPUs (Intel Xeon)."]}